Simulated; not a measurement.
{"formula": "C7H12O10PbS", "space_group": "P-1", "property": "orbital make-up of the electronic states", "method": {"name": "r²SCAN+rVV10, with Löwdin's projections of the states", "program": "our DFT code", "known_error": "In our tests on 61 crystals, our DFT code and VASP agreed within 0.05 eV on a centre and 1 point on a share nine times in ten, but another choice of orbitals often changes a share by 10 to 60% of itself, and typically moves a centre by 0.1 eV, or by 0.3 for an early metal's d and 0.7 for a metal's p."}, "notes": ["Our DFT code projects the states on free atoms' orbitals, made orthogonal by Löwdin's method, and our own script averages over energy, so counts and shares are approximate.", "A shell's centre is the mean energy of the middle 80% of its filled states, over all its element's atoms, and its marks are the means around their 10% and 90% points. Its count includes its share of the bonds, so a formally empty shell has one too.", "Energies are from the valence-band top, and states are counted down to −12 eV, or −17 for Pb 6s. A shell may have gaps between its marks, so its centre is a mean and needn't be a level. Weight in a distant band can pull a mark far out, and the centre too.", "The shares of the highest filled and the lowest empty state are means over any states that are degenerate with them. Those within 0.3 eV can differ, since a flatter band nearby can outweigh that state.", "The rest of the states lies in shells that aren't named, such as most elements' outer s, or in no orbital, as between the atoms.", "These states are calculated without spin–orbit coupling, which would split Pb 6p.", "The remaining notes are on the crystal's structure and ground state.", "The gap in r²SCAN+rVV10 is typically 20 to 30% too narrow, by our tests."], "caution": "Some of these results are doubtful; see the notes after them.", "structure": {"cell": {"a": 7.397, "b": 8.999, "c": 9.753, "alpha": 69.82, "beta": 76.94, "gamma": 78.94}, "sites": [["Pb", "2i", 0.2366, 0.1358, 0.4494], ["H", "2i", 0.0557, 0.5968, 0.7227], ["H", "2i", 0.0268, 0.2761, 0.9852], ["H", "2i", 0.0969, 0.8108, 0.7634], ["H", "2i", 0.0439, 0.5034, 0.3369], ["H", "2i", 0.2068, 0.4844, 0.1268], ["H", "2i", 0.2296, 0.202, 0.7744], ["H", "2i", 0.2651, 0.5916, 0.8767], ["H", "2i", 0.347, 0.6654, 0.7035], ["H", "2i", 0.3879, 0.4062, 0.0567], ["H", "2i", 0.399, 0.4503, 0.4027], ["H", "2i", 0.4145, 0.7495, 0.0713], ["H", "2i", 0.4924, 0.3147, 0.5257], ["C", "2i", 0.1013, 0.0529, 0.1471], ["C", "2i", 0.1108, 0.1604, 0.0032], ["C", "2i", 0.2144, 0.9048, 0.1701], ["C", "2i", 0.2245, 0.1185, 0.8856], ["C", "2i", 0.3296, 0.8643, 0.0515], ["C", "2i", 0.3339, 0.9698, 0.9079], ["C", "2i", 0.4586, 0.9274, 0.7816], ["O", "2i", 0.0093, 0.9135, 0.7354], ["O", "2i", 0.0318, 0.6854, 0.3731], ["O", "2i", 0.0663, 0.4171, 0.2932], ["O", "2i", 0.1839, 0.8441, 0.4579], ["O", "2i", 0.2311, 0.6515, 0.7762], ["O", "2i", 0.3072, 0.5074, 0.0397], ["O", "2i", 0.3732, 0.6515, 0.344], ["O", "2i", 0.4212, 0.1954, 0.1939], ["O", "2i", 0.4418, 0.3349, 0.4358], ["O", "2i", 0.4486, 0.0174, 0.6496], ["S", "2i", 0.1997, 0.7624, 0.3485]], "relaxed_in": "r²SCAN+rVV10", "starting_structure": "a measured one from the Crystallography Open Database"}, "values": {"filled_shells": {"Pb 6s": {"electrons_per_atom": 1.9, "centre_eV": -5.33, "lower_mark_eV": -8.2, "upper_mark_eV": -0.9}, "Pb 6p": {"electrons_per_atom": 0.8, "centre_eV": -4.08, "lower_mark_eV": -7.5, "upper_mark_eV": -1.2}, "H 1s": {"electrons_per_atom": 0.4, "centre_eV": -6.9, "lower_mark_eV": -9.4, "upper_mark_eV": -3.8}, "C 2p": {"electrons_per_atom": 2.7, "centre_eV": -4.94, "lower_mark_eV": -9.9, "upper_mark_eV": -0.8}, "O 2p": {"electrons_per_atom": 4.9, "centre_eV": -4.02, "lower_mark_eV": -8.0, "upper_mark_eV": -1.3}, "S 3p": {"electrons_per_atom": 1.5, "centre_eV": -7.23, "lower_mark_eV": -10.7, "upper_mark_eV": -4.9}}, "shares_within_0.3_eV_of_the_valence_band_top_percent": {"C 2p": 65, "O 2p": 32, "Pb 6s": 1, "the rest": 1}, "shares_within_0.3_eV_of_the_conduction_band_bottom_percent": {"C 2p": 72, "O 2p": 19, "Pb 6p": 3, "H 1s": 1, "S 3p": 1, "the rest": 4}, "shares_of_the_highest_filled_state_percent": {"C 2p": 71, "O 2p": 27, "Pb 6s": 1, "the rest": 1}, "shares_of_the_lowest_empty_state_percent": {"C 2p": 71, "O 2p": 19, "Pb 6p": 4, "H 1s": 1, "the rest": 4}}, "ground_state": {"method": "r²SCAN+rVV10", "program": "our DFT code", "energy_above_hull_meV_per_atom": 105, "magnetic_order": "none"}, "notes_on_the_results": {"notes": ["What a shell has below the lowest energy that is counted, as in the 2s bands of N, O and F, is left out, so its count can be short. That limit may run through a band here, so the marks and centres of S 3p may depend on it."]}, "run_times": {"this_property": ["Our DFT code, r²SCAN+rVV10 single point with density of states (62 atoms, 36 k-points, 336-point k-mesh for the density of states): 5.8 min on 16 vCPUs (AMD EPYC)."]}}